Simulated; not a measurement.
{"material": "TaV₂ on CdTe(001)", "family": "metallic compounds on III–V and II–VI semiconductors", "design": {"semiconductor": "CdTe", "face": "(001)", "contact": "TaV2"}, "name": "TaV₂ on CdTe(001)", "semiconductor": "CdTe", "semiconductor_face": "(001)", "contact": "TaV2", "contact_structure": "relaxed from COD 1527465", "contact_space_group": "Fd-3m", "spin": "none, so any magnetic order is left out", "terminating_element": null, "segregated_element": null, "method": "Periodic cells of alternating semiconductor and contact, each with two interfaces and its own orientation of the contact, which takes the strain. The learned potential PET-MAD chose each cell's endings and arrangement. Our DFT code then relaxed all but the semiconductor's middle in r²SCAN (PAW, 480 eV). A barrier joins r²SCAN's Fermi level to the bulk's HSE06 band edges through the electrostatic potential in that middle, with spin–orbit coupling in the valence edge. It and the interface energy are means of the cell's two interfaces. The interface energy is against the bulk semiconductor and the strained contact, whose strain energy is the learned potential's, at the chemical potentials given, which are in the middle of any range that is left free, and against the pure element for any added atoms. That with no reservoir has each cell at the potentials that favour it least, of those that the two crystals allow. A relaxation has settled once its forces are under 0.12 eV/Å and the next step promises under 0.03 eV, or once they are under 0.35 eV/Å and two steps have gained under 0.03 eV.", "check_against_measurements": {"summary": "This method failed its comparison with measurements on such contacts. Against 47 published barriers of cleanly laid contacts on III–V crystals, nearly all pure metals and two on an antimony-covered face, it was 0.30 eV off (root mean square), and 0.19 eV too low on average. The difference between two contacts on one crystal was 0.22 eV off, which is worse than the 0.17 eV of predicting none, though the difference between two semiconductors under one metal did beat that. These compounds, the ordered alloys and interface energies are unchecked. So these values are this method's, and aren't known to be a real contact's.", "properties": {}}, "notes": ["with one cell, the barrier is that of the arrangement found, and another search could give a different one", "every interface is clean and at 0 K; the search lets the outer 3 to 4 Å of each crystal mix, which for a reactive metal can take up most or all of the contact, as that may be only 11 Å thick", "the search is short and can miss the lowest arrangement, and the barriers have no image lowering or band bending", "the k-mesh is shifted to leave out the zone's centre, so states at a band's very edge aren't sampled; a negative barrier means that the Fermi level lies in the band, and its size is rough", "VASP supplied the band edges' small steps from the k-mesh to the true extrema, and the spin–orbit shift", "the comparison with measurements above has no II–VI crystal; in a separate one, electron barriers on ZnS, ZnTe and CdTe were nearly 0.4 eV too low"], "caution": "Some of these results are doubtful; see the notes after them.", "electron_barrier_eV": 0.49, "hole_barrier_eV": 0.75, "hse06_band_gap_eV": 1.24, "interface_energy_J_per_m2": 0.31, "interface_energy_with_no_reservoir_J_per_m2": 0.74, "values_are": "means over the cells", "cells_without_a_result": 0, "barrier_standard_error_eV": 0.14, "barrier_standard_error_is": "from the 0.14 eV by which such a contact's cells usually scatter", "chemical_potentials_against_the_elements_eV": {"Cd": -0.57, "Te": -0.57, "Ta": -0.18, "V": -0.09}, "cells": [{"contact_face": "(100)", "contact_strains_percent": [3.3, 3.3], "area_angstrom2": 107.6, "formula": "Cd33Ta36Te42V64", "electron_barrier_eV": 0.49, "hole_barrier_eV": 0.75, "interface_energy_J_per_m2": 0.31, "k_mesh": [4, 4, 1], "largest_force_eV_per_angstrom": 0.113, "relaxation_settled": true, "thickest_mixed_layer_angstrom": 0.0, "contact_atoms": 100, "contact_atoms_over_3.6_angstrom_from_the_semiconductors": 68, "structure_from_the_learned_potential": {"lattice_angstrom": [[4.639, 9.278, 0.0], [-9.278, 4.639, 0.0], [-3.224, -0.851, 39.019]], "species": ["V", "V", "V", "V", "V", "V", "V", "V", "Ta", "Ta", "Ta", "Ta", "V", "V", "V", "V", "V", "V", "V", "V", "Ta", "Ta", "Ta", "Ta", "Te", "Te", "Te", "Te", "Te", "Te", "Cd", "Cd", "Cd", "Cd", "Te", "Te", "Te", "Te", "Te", "Cd", "Cd", "Cd", "Cd", "Cd", "Te", "Te", "Te", "Te", "Te", "Cd", "Cd", "Cd", "Cd", "Cd", "Te", "Te", "Te", "Te", "Te", "Cd", "Cd", "Cd", "Cd", "Cd", "Te", "Te", "Te", "Te", "Te", "Cd", "Cd", "Cd", "Cd", "Cd", "Te", "Te", "Te", "Te", "Te", "Cd", "Cd", "Cd", "Cd", "Cd", "Te", "Te", "Te", "Te", "Te", "Cd", "Cd", "Cd", "Cd", "Te", "Te", "Te", "Te", "Te", "Te", "Ta", "Ta", "Ta", "Ta", "V", "V", "V", "V", "V", "V", "V", "V", "Ta", "Ta", "Ta", "Ta", "V", "V", "V", "V", "V", "V", "V", "V", "Ta", "Ta", "Ta", "Ta", "V", "V", "V", "V", "V", "V", "V", "V", "Ta", "Ta", "Ta", "Ta", "V", "V", "V", "V", "V", "V", "V", "V", "Ta", "Ta", "Ta", "Ta", "V", "V", "V", "V", "V", "V", "V", "V", "Ta", "Ta", "Ta", "Ta", "V", "V", "V", "V", "V", "V", "V", "V", "Ta", "Ta", "Ta", "Ta"], "cartesian_positions_angstrom": [[-1.768, 12.422, -15.191], [2.874, 10.1, -15.175], [-2.93, 10.102, -15.201], [1.713, 7.781, -15.17], [-4.1, 7.769, -15.13], [-0.59, 3.16, -15.112], [0.545, 5.446, -15.11], [-5.237, 5.482, -15.125], [-1.179, 7.802, -14.437], [-3.503, 3.136, -14.416], [-8.151, 5.443, -14.423], [-5.826, 10.112, -14.413], [-1.059, 10.624, -13.611], [1.016, 9.597, -13.567], [-3.638, 11.901, -13.594], [3.552, 8.295, -13.554], [-3.506, 6.048, -13.269], [-5.824, 7.203, -13.254], [-1.145, 4.882, -13.198], [1.104, 3.73, -13.192], [-1.198, 1.974, -12.788], [-3.508, 8.983, -12.804], [-5.817, 4.268, -12.798], [1.141, 6.634, -12.771], [-1.509, 7.26, -11.671], [-7.838, 5.995, -11.651], [-3.192, 3.738, -11.637], [-6.106, 9.52, -11.625], [-2.332, 11.254, -11.324], [2.263, 8.979, -11.202], [-4.655, 6.546, -10.707], [0.023, 4.421, -10.484], [4.563, 9.379, -9.072], [0.16, 9.207, -8.93], [-0.047, 2.662, -8.143], [-4.626, 11.448, -8.286], [0.053, 6.607, -8.181], [-4.666, 2.516, -8.241], [-4.619, 7.359, -8.144], [2.442, 6.938, -6.547], [-2.452, 2.338, -6.516], [-2.325, 6.926, -6.572], [-2.35, 11.592, -6.579], [-6.896, 6.953, -6.56], [2.32, 9.278, -4.92], [-2.32, 4.639, -4.92], [-2.32, 9.278, -4.92], [-6.959, 4.639, -4.92], [-6.959, 9.278, -4.92], [-4.639, 9.278, -3.28], [0.0, 0.0, -3.28], [0.0, 4.639, -3.28], [0.0, 9.278, -3.28], [-4.639, 4.639, -3.28], [-4.639, 11.598, -1.64], [0.0, 2.32, -1.64], [0.0, 6.959, -1.64], [0.0, 11.598, -1.64], [-4.639, 6.959, -1.64], [-2.32, 6.959, 0.0], [-2.32, 11.598, 0.0], [-6.959, 6.959, 0.0], [2.32, 6.959, 0.0], [-2.32, 2.32, 0.0], [-2.32, 9.278, 1.64], [-6.959, 4.639, 1.64], [-6.959, 9.278, 1.64], [2.32, 9.278, 1.64], [-2.32, 4.639, 1.64], [0.0, 4.639, 3.28], [0.0, 9.278, 3.28], [-4.639, 4.639, 3.28], [-4.639, 9.278, 3.28], [0.0, 0.0, 3.28], [0.0, 6.959, 4.92], [0.0, 11.598, 4.92], [-4.639, 6.959, 4.92], [-4.639, 11.598, 4.92], [0.0, 2.32, 4.92], [-6.975, 6.826, 6.52], [2.327, 7.001, 6.561], [-2.284, 2.307, 6.571], [-2.296, 7.079, 6.544], [-2.311, 11.567, 6.581], [1.895, 9.29, 8.128], [-7.157, 4.61, 8.245], [-2.178, 9.289, 8.287], [-1.968, 4.691, 8.18], [1.959, 4.583, 8.15], [-4.566, 4.777, 8.946], [-4.753, 9.182, 9.065], [0.135, 4.658, 10.478], [2.628, 9.263, 10.711], [-4.435, 6.903, 11.197], [-2.079, 11.583, 11.325], [-0.341, 7.815, 11.624], [-8.477, 6.083, 11.634], [-6.088, 10.722, 11.648], [-2.731, 3.136, 11.669], [-2.096, 5.784, 12.777], [-4.364, 12.741, 12.799], [0.189, 10.412, 12.81], [-6.712, 8.08, 12.785], [0.808, 5.738, 13.188], [-0.345, 3.496, 13.2], [1.976, 8.094, 13.26], [-1.512, 1.138, 13.271], [-5.058, 5.672, 13.573], [-3.76, 8.191, 13.552], [-2.723, 10.288, 13.6], [-6.092, 3.579, 13.615], [-0.937, 8.092, 14.412], [-7.876, 5.779, 14.419], [-5.544, 10.407, 14.423], [-3.266, 3.466, 14.44], [-0.912, 5.183, 15.115], [1.376, 4.045, 15.116], [3.697, 8.683, 15.131], [1.407, 9.823, 15.134], [-3.245, 6.35, 15.178], [-5.564, 7.513, 15.179], [-3.246, 12.154, 15.196], [-0.927, 10.991, 15.207], [1.396, 6.93, 15.952], [-3.246, 9.244, 16.12], [-0.929, 2.298, 15.966], [-5.567, 4.622, 16.136], [-7.319, 6.942, 16.924], [-2.66, 4.615, 16.931], [-4.996, 11.583, 16.923], [-0.338, 9.25, 16.925], [-8.479, 4.622, 16.931], [-3.819, 2.289, 16.938], [-6.161, 9.247, 16.916], [-1.503, 6.917, 16.915], [2.554, 9.259, 17.733], [-2.085, 11.578, 17.812], [0.23, 4.611, 17.723], [-4.408, 6.93, 17.8], [0.219, 1.721, 18.644], [-4.401, 4.032, 18.695], [2.538, 6.358, 18.614], [-2.081, 8.668, 18.66], [-6.736, 5.199, 18.691], [-2.079, 2.87, 18.65], [-4.415, 9.834, 18.659], [0.242, 7.506, 18.617], [-6.742, 8.09, 19.504], [-2.082, 5.76, 19.51], [-4.413, 12.747, 19.509], [0.247, 10.417, 19.514], [-6.145, 3.463, 20.406], [-1.508, 1.143, 20.377], [-3.834, 8.084, 20.356], [0.802, 5.764, 20.33], [-2.664, 10.421, 20.361], [1.971, 8.1, 20.333], [-4.994, 5.764, 20.404], [-0.356, 3.446, 20.376], [-5.574, 10.416, 21.208], [-0.922, 8.09, 21.218], [-7.893, 5.777, 21.286], [-3.242, 3.452, 21.296], [-3.25, 12.166, 22.097], [1.39, 9.841, 22.097], [-5.584, 7.508, 22.09], [-0.94, 5.185, 22.098], [-0.914, 10.997, 22.105], [3.714, 8.681, 22.092], [-3.24, 6.34, 22.1], [1.381, 4.024, 22.09], [-5.566, 4.616, 23.059], [-0.933, 2.292, 23.057], [-3.241, 9.254, 22.888], [1.383, 6.933, 22.892]]}, "structure_relaxed_in_r2scan": {"lattice_angstrom": [[4.639, 9.278, 0.0], [-9.278, 4.639, 0.0], [-3.219, -0.849, 38.978]], "species": ["V", "V", "V", "V", "V", "V", "V", "V", "Ta", "Ta", "Ta", "Ta", "V", "V", "V", "V", "V", "V", "V", "V", "Ta", "Ta", "Ta", "Ta", "Te", "Te", "Te", "Te", "Te", "Te", "Cd", "Cd", "Cd", "Cd", "Te", "Te", "Te", "Te", "Te", "Cd", "Cd", "Cd", "Cd", "Cd", "Te", "Te", "Te", "Te", "Te", "Cd", "Cd", "Cd", "Cd", "Cd", "Te", "Te", "Te", "Te", "Te", "Cd", "Cd", "Cd", "Cd", "Cd", "Te", "Te", "Te", "Te", "Te", "Cd", "Cd", "Cd", "Cd", "Cd", "Te", "Te", "Te", "Te", "Te", "Cd", "Cd", "Cd", "Cd", "Cd", "Te", "Te", "Te", "Te", "Te", "Cd", "Cd", "Cd", "Cd", "Te", "Te", "Te", "Te", "Te", "Te", "Ta", "Ta", "Ta", "Ta", "V", "V", "V", "V", "V", "V", "V", "V", "Ta", "Ta", "Ta", "Ta", "V", "V", "V", "V", "V", "V", "V", "V", "Ta", "Ta", "Ta", "Ta", "V", "V", "V", "V", "V", "V", "V", "V", "Ta", "Ta", "Ta", "Ta", "V", "V", "V", "V", "V", "V", "V", "V", "Ta", "Ta", "Ta", "Ta", "V", "V", "V", "V", "V", "V", "V", "V", "Ta", "Ta", "Ta", "Ta", "V", "V", "V", "V", "V", "V", "V", "V", "Ta", "Ta", "Ta", "Ta"], "cartesian_positions_angstrom": [[-1.771, 12.413, -15.196], [2.87, 10.093, -15.177], [-2.928, 10.112, -15.2], [1.717, 7.793, -15.174], [-4.098, 7.769, -15.133], [-0.593, 3.161, -15.112], [0.544, 5.45, -15.112], [-5.239, 5.48, -15.131], [-1.178, 7.801, -14.452], [-3.505, 3.131, -14.432], [-8.156, 5.444, -14.442], [-5.827, 10.119, -14.434], [-1.082, 10.631, -13.608], [1.036, 9.584, -13.569], [-3.611, 11.892, -13.598], [3.537, 8.313, -13.558], [-3.492, 6.036, -13.296], [-5.842, 7.212, -13.289], [-1.182, 4.893, -13.244], [1.137, 3.717, -13.24], [-1.178, 2.003, -12.817], [-3.524, 8.943, -12.838], [-5.81, 4.295, -12.833], [1.122, 6.605, -12.806], [-1.495, 7.254, -11.727], [-7.852, 5.988, -11.707], [-3.209, 3.713, -11.69], [-6.096, 9.55, -11.685], [-2.334, 11.246, -11.329], [2.267, 8.98, -11.222], [-4.67, 6.566, -10.756], [-0.002, 4.342, -10.592], [4.502, 9.347, -8.998], [0.165, 9.249, -8.908], [-0.058, 2.663, -8.168], [-4.631, 11.406, -8.262], [0.063, 6.625, -8.216], [-4.67, 2.563, -8.211], [-4.613, 7.386, -8.166], [2.416, 6.936, -6.55], [-2.457, 2.339, -6.511], [-2.31, 6.927, -6.599], [-2.354, 11.589, -6.57], [-6.892, 6.951, -6.579], [2.32, 9.278, -4.92], [-2.32, 4.639, -4.92], [-2.32, 9.278, -4.92], [-6.959, 4.639, -4.92], [-6.959, 9.278, -4.92], [-4.639, 9.278, -3.28], [0.0, 0.0, -3.28], [0.0, 4.639, -3.28], [0.0, 9.278, -3.28], [-4.639, 4.639, -3.28], [-4.639, 11.598, -1.64], [0.0, 2.32, -1.64], [0.0, 6.959, -1.64], [0.0, 11.598, -1.64], [-4.639, 6.959, -1.64], [-2.32, 6.959, 0.0], [-2.32, 11.598, 0.0], [-6.959, 6.959, 0.0], [2.32, 6.959, 0.0], [-2.32, 2.32, 0.0], [-2.32, 9.278, 1.64], [-6.959, 4.639, 1.64], [-6.959, 9.278, 1.64], [2.32, 9.278, 1.64], [-2.32, 4.639, 1.64], [0.0, 4.639, 3.28], [0.0, 9.278, 3.28], [-4.639, 4.639, 3.28], [-4.639, 9.278, 3.28], [0.0, 0.0, 3.28], [0.0, 6.959, 4.92], [0.0, 11.598, 4.92], [-4.639, 6.959, 4.92], [-4.639, 11.598, 4.92], [0.0, 2.32, 4.92], [-6.979, 6.828, 6.517], [2.327, 7.01, 6.584], [-2.287, 2.323, 6.601], [-2.295, 7.061, 6.548], [-2.311, 11.566, 6.573], [1.875, 9.298, 8.159], [-7.202, 4.61, 8.216], [-2.137, 9.286, 8.265], [-1.99, 4.702, 8.223], [1.961, 4.579, 8.182], [-4.614, 4.807, 8.922], [-4.72, 9.124, 8.985], [0.2, 4.637, 10.59], [2.613, 9.252, 10.771], [-4.434, 6.911, 11.23], [-2.071, 11.589, 11.343], [-0.368, 7.823, 11.695], [-8.452, 6.069, 11.701], [-6.088, 10.708, 11.72], [-2.717, 3.148, 11.739], [-2.067, 5.765, 12.818], [-4.396, 12.75, 12.846], [0.233, 10.398, 12.85], [-6.742, 8.103, 12.826], [0.821, 5.778, 13.25], [-0.355, 3.462, 13.254], [1.967, 8.079, 13.303], [-1.497, 1.152, 13.309], [-5.045, 5.68, 13.58], [-3.774, 8.179, 13.567], [-2.712, 10.314, 13.611], [-6.092, 3.565, 13.621], [-0.942, 8.094, 14.443], [-7.871, 5.777, 14.446], [-5.544, 10.403, 14.454], [-3.263, 3.466, 14.466], [-0.911, 5.186, 15.123], [1.377, 4.048, 15.124], [3.698, 8.682, 15.144], [1.409, 9.824, 15.145], [-3.254, 6.356, 15.186], [-5.556, 7.51, 15.188], [-3.234, 12.152, 15.208], [-0.933, 10.996, 15.212], [1.393, 6.931, 15.966], [-3.247, 9.245, 16.093], [-0.926, 2.3, 15.978], [-5.564, 4.624, 16.104], [-7.311, 6.943, 16.932], [-2.657, 4.62, 16.938], [-4.988, 11.582, 16.931], [-0.337, 9.255, 16.931], [-8.471, 4.622, 16.938], [-3.821, 2.291, 16.943], [-6.157, 9.245, 16.927], [-1.505, 6.922, 16.924], [2.556, 9.259, 17.736], [-2.084, 11.579, 17.802], [0.231, 4.61, 17.728], [-4.409, 6.93, 17.794], [0.215, 1.725, 18.621], [-4.407, 4.037, 18.668], [2.537, 6.361, 18.596], [-2.085, 8.673, 18.641], [-6.724, 5.195, 18.666], [-2.068, 2.867, 18.624], [-4.407, 9.834, 18.64], [0.248, 7.506, 18.598], [-6.736, 8.092, 19.492], [-2.082, 5.766, 19.495], [-4.41, 12.743, 19.495], [0.242, 10.417, 19.498], [-6.139, 3.47, 20.393], [-1.5, 1.153, 20.37], [-3.826, 8.094, 20.345], [0.812, 5.777, 20.325], [-2.665, 10.415, 20.347], [1.969, 8.093, 20.326], [-4.993, 5.76, 20.39], [-0.357, 3.439, 20.368], [-5.573, 10.417, 21.187], [-0.921, 8.091, 21.194], [-7.893, 5.778, 21.254], [-3.24, 3.452, 21.261], [-3.247, 12.163, 22.058], [1.39, 9.841, 22.056], [-5.578, 7.512, 22.053], [-0.932, 5.19, 22.058], [-0.913, 10.995, 22.063], [3.713, 8.68, 22.053], [-3.236, 6.343, 22.058], [1.386, 4.029, 22.052], [-5.563, 4.614, 23.018], [-0.931, 2.296, 23.017], [-3.238, 9.252, 22.888], [1.383, 6.937, 22.894]]}}], "notes_on_the_results": {"notes": ["in cell 1 the two interfaces together are rich in the semiconductor's anions, as the search could choose among a face's endings and add atoms; a real contact with fewer to draw on could have another barrier", "the search could add or remove atoms at the chemical potentials given, as if from a reservoir, and the interface energy includes what that gained; had the two crystals been their only source, with pure elements left over, the same cells would give 0.74 J/m², or less if those elements reacted in turn", "the calculated gap is 0.2 to 0.4 eV narrower than the measured one"]}, "run_times": ["structure search with the learned potential PET-MAD (175 atoms): 1,319 s on 16 vCPUs (AMD EPYC).", "r²SCAN relaxation in our DFT code (175 atoms): 387 s on 60 vCPUs (Intel Xeon).", "r²SCAN single point in our DFT code (175 atoms): 1,370 s on 60 vCPUs (AMD EPYC)."]}